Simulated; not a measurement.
{"series": "Mo on Hf's site in different crystals", "what_changes": "the host, in order of its band gap", "about": "These values are gathered from the members' own records, and the series may have further members that aren't given here. A pair of members is compared in the methods that have both. The methods disagree on it if two put it in opposite orders, each by more than any stated margin, and it's otherwise too close to tell if one is within that margin. Signs are counted likewise. A percentage is null where the mean size is within the margin. Agreement between methods doesn't show that they're right.", "quantities": [{"quantity": "the donor level, at which it stops being positive, in eV below the conduction-band bottom", "methods_and_checks": ["Each member is one guest atom in a supercell at one k-point, corrected for the cell's size, and usually by a larger cell in r²SCAN, which in narrow gaps has four. With VASP its structures were searched for in PBEsol and relaxed in r²SCAN, with rVV10 where that is named. The hybrids HSE06 and DD-RSH-CAM, in our DFT code, start mainly from those and from each other's, and r²SCAN's levels are set against HSE06's band edges, so the three aren't independent. Spin–orbit coupling is left out. Where an element has several sites, members may be on different ones. A value that isn't settled is left out, and the members' own records have further doubts. On 104 measured levels r²SCAN was 14% of the gap off on average, which passed our mark. It missed on 3d metals on a site and in Ge. On 105 measured levels HSE06 was 13% of the gap off on average, which passed our mark. It missed on 3d metals on a site, on interstitials and in Ge. On 98 measured levels DD-RSH-CAM was 16% of the gap off on average, which passed our mark. It missed on 3d metals on a site, on interstitials, in Ge, on single acceptors, on interstitial hydrogen and on 3d metals. The tests of the method as it's run here weren't blind: the calculation, and our rules for which values count, were refined after results on those cases had been seen, though nothing was fitted to them. In earlier blind tests against measurement, all three passed our mark on hydrogen and missed it on single donors, and r²SCAN passed it on 3d metals and missed it on single acceptors. A level in the gap is never negative, so the tally of signs says nothing here."], "members": [{"member": "HfS2 (P-3m1)", "r²SCAN+rVV10": 1.42, "HSE06": 1.59, "DD-RSH-CAM": 1.78}, {"member": "HfO2 (P2_1/c)", "r²SCAN": 3.03, "HSE06": 3.12, "DD-RSH-CAM": 3.79}, {"member": "HfO2 (Pca2_1)", "r²SCAN": 3.47, "HSE06": 3.54, "DD-RSH-CAM": 4.16}, {"member": "HfO2 (P4_2/nmc)", "r²SCAN": 3.31, "HSE06": 3.34, "DD-RSH-CAM": 3.91}, {"member": "HfSiO4 (I4_1/amd)", "r²SCAN": 4.13, "HSE06": 4.28, "DD-RSH-CAM": 5.3}], "agreement": {"margin": 0.05, "all methods": {"on_each_member's_sign": {"agree": 5, "disagree": 0}, "on_each_pair's_order": {"agree": 10, "disagree": 0}}, "DD-RSH-CAM against HSE06": {"on_each_member's_sign": {"agree": 5, "disagree": 0}, "on_each_pair's_order": {"agree": 10, "disagree": 0}, "mean_difference": 0.614, "mean_absolute_difference_as_percent_of_the_mean_size": 19.3, "mean_absolute_difference_in_changes_between_members_as_percent_of_their_mean_size": 30.3}, "r²SCAN against HSE06": {"on_each_member's_sign": {"agree": 4, "disagree": 0}, "on_each_pair's_order": {"agree": 6, "disagree": 0}, "mean_difference": -0.085, "mean_absolute_difference_as_percent_of_the_mean_size": 2.4, "mean_absolute_difference_in_changes_between_members_as_percent_of_their_mean_size": 10.3}}}, {"quantity": "the acceptor level, at which it turns negative, in eV above the valence-band top", "methods_and_checks": ["Each member is one guest atom in a supercell at one k-point, corrected for the cell's size, and usually by a larger cell in r²SCAN, which in narrow gaps has four. With VASP its structures were searched for in PBEsol and relaxed in r²SCAN, with rVV10 where that is named. The hybrids HSE06 and DD-RSH-CAM, in our DFT code, start mainly from those and from each other's, and r²SCAN's levels are set against HSE06's band edges, so the three aren't independent. Spin–orbit coupling is left out. Where an element has several sites, members may be on different ones. A value that isn't settled is left out, and the members' own records have further doubts. On 104 measured levels r²SCAN was 14% of the gap off on average, which passed our mark. It missed on 3d metals on a site and in Ge. On 105 measured levels HSE06 was 13% of the gap off on average, which passed our mark. It missed on 3d metals on a site, on interstitials and in Ge. On 98 measured levels DD-RSH-CAM was 16% of the gap off on average, which passed our mark. It missed on 3d metals on a site, on interstitials, in Ge, on single acceptors, on interstitial hydrogen and on 3d metals. The tests of the method as it's run here weren't blind: the calculation, and our rules for which values count, were refined after results on those cases had been seen, though nothing was fitted to them. In earlier blind tests against measurement, all three passed our mark on hydrogen and missed it on single donors, and r²SCAN passed it on 3d metals and missed it on single acceptors. A level in the gap is never negative, so the tally of signs says nothing here."], "members": [{"member": "HfS2 (P-3m1)", "r²SCAN+rVV10": 0.74, "HSE06": 0.67, "DD-RSH-CAM": 0.7}, {"member": "HfO2 (P2_1/c)", "r²SCAN": 3.94, "HSE06": 3.98, "DD-RSH-CAM": 4.48}, {"member": "HfO2 (Pca2_1)", "r²SCAN": 3.9, "HSE06": 3.95, "DD-RSH-CAM": 4.42}, {"member": "HfO2 (P4_2/nmc)", "r²SCAN": 4.95, "HSE06": 4.84, "DD-RSH-CAM": 5.46}, {"member": "HfSiO4 (I4_1/amd)", "r²SCAN": 4.4, "HSE06": 4.35, "DD-RSH-CAM": 5.04}], "agreement": {"margin": 0.05, "all methods": {"on_each_member's_sign": {"agree": 5, "disagree": 0}, "on_each_pair's_order": {"agree": 9, "disagree": 0, "too_close_to_tell": 1}}, "DD-RSH-CAM against HSE06": {"on_each_member's_sign": {"agree": 5, "disagree": 0}, "on_each_pair's_order": {"agree": 9, "disagree": 0, "too_close_to_tell": 1}, "mean_difference": 0.462, "mean_absolute_difference_as_percent_of_the_mean_size": 13.0, "mean_absolute_difference_in_changes_between_members_as_percent_of_their_mean_size": 16.8}, "r²SCAN against HSE06": {"on_each_member's_sign": {"agree": 4, "disagree": 0}, "on_each_pair's_order": {"agree": 5, "disagree": 0, "too_close_to_tell": 1}, "mean_difference": 0.0175, "mean_absolute_difference_as_percent_of_the_mean_size": 1.5, "mean_absolute_difference_in_changes_between_members_as_percent_of_their_mean_size": 18.8}}}, {"quantity": "formation energy from the elements at 0 K, with the Fermi level in mid-gap, in eV", "methods_and_checks": ["The guest comes from its element at 0 K, and any atom that it replaces returns to its own, so no compound limits their chemical potentials. The Fermi level is in the middle of HSE06's gap, and each method has its own lowest charge there. The elements have r²SCAN's structures and magnetic orders in each method, but for weak moments and moves worth under 0.05 eV, and any change that r²SCAN found in a larger supercell is added in each. Unless it's noted otherwise, the r²SCAN and rev-vdW-DF2 values are VASP's, shifted by our DFT code's difference from it on single points in r²SCAN. The HSE06 value comes from the same code and supercells as its levels, with no dispersion forces. The rev-vdW-DF2 value comes from single points in VASP on r²SCAN's structures and spins, at each charge within 0.5 eV of the lowest in r²SCAN. HSE06's and rev-vdW-DF2's formation energies haven't been checked against measurements."], "members": [{"member": "HfS2 (P-3m1)", "note": "HSE06's value rests on elemental Hf and Mo, and a hybrid is poorly suited to a metal with partly filled d bands.", "r²SCAN+rVV10": 3.83, "HSE06": 3.68, "rev-vdW-DF2": 3.85}, {"member": "HfO2 (P2_1/c)", "note": "The charge in mid-gap is 0 in r²SCAN, 0 in HSE06, +1 in rev-vdW-DF2. HSE06's value rests on elemental Hf and Mo, and a hybrid is poorly suited to a metal with partly filled d bands. The shift of VASP's values is 0.30 eV downwards.", "r²SCAN": 5.81, "HSE06": 5.7, "rev-vdW-DF2": 5.76}, {"member": "HfO2 (Pca2_1)", "note": "HSE06's value rests on elemental Hf and Mo, and a hybrid is poorly suited to a metal with partly filled d bands. The shift of VASP's values is 0.28 eV downwards.", "r²SCAN": 5.82, "HSE06": 5.7, "rev-vdW-DF2": 5.85}, {"member": "HfO2 (P4_2/nmc)", "note": "The charge in mid-gap is 0 in r²SCAN, +1 in rev-vdW-DF2. The shift of VASP's values is 0.31 eV downwards.", "r²SCAN": 5.74, "rev-vdW-DF2": 5.7}, {"member": "HfSiO4 (I4_1/amd)", "note": "HSE06's value rests on elemental Hf and Mo, and a hybrid is poorly suited to a metal with partly filled d bands. The shift of VASP's values is 0.28 eV downwards.", "r²SCAN": 7.04, "HSE06": 6.92, "rev-vdW-DF2": 7.07}], "agreement": {"margin": 0.1, "all methods": {"on_each_member's_sign": {"agree": 5, "disagree": 0}, "on_each_pair's_order": {"agree": 6, "disagree": 0, "too_close_to_tell": 3}}, "HSE06 against rev-vdW-DF2": {"on_each_member's_sign": {"agree": 4, "disagree": 0}, "on_each_pair's_order": {"agree": 5, "disagree": 0, "too_close_to_tell": 1}, "mean_difference": -0.132, "mean_absolute_difference_as_percent_of_the_mean_size": 2.4, "mean_absolute_difference_in_changes_between_members_as_percent_of_their_mean_size": 3.4}, "r²SCAN against rev-vdW-DF2": {"on_each_member's_sign": {"agree": 4, "disagree": 0}, "on_each_pair's_order": {"agree": 3, "disagree": 0, "too_close_to_tell": 3}, "mean_difference": 0.0075, "mean_absolute_difference_as_percent_of_the_mean_size": 0.6, "mean_absolute_difference_in_changes_between_members_as_percent_of_their_mean_size": 7.4}}}]}